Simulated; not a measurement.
{"formula": "MgAgSb", "space_group": "F-43m", "property": "Bader charges", "method": {"name": "r²SCAN+rVV10, with Bader's analysis of the density", "program": "our DFT code", "known_error": "In our tests on over 100 crystals, our DFT code's and VASP's mean charges of an element differed by 0.01 e in the median, and by about 0.3 e at most, in perchlorates, where our DFT code's match a calculation with all the electrons."}, "notes": ["A Bader charge is not an oxidation state: in a salt it's usually smaller, and in an alloy it also counts how the atoms share the space.", "Our own script averages the atoms' charges, and gives any maximum of the density on a bond between two like atoms of a non-metal or metalloid to those atoms.", "Electrons between the atoms, as in an electride, count as an atom's unless the density has a maximum there.", "The values leave out spin–orbit coupling."], "caution": "The crystal's structure or ground state is in some doubt; see the notes after the results.", "values": {"mean_charges_e": {"Mg": 1.61, "Ag": -0.86, "Sb": -0.75}, "mean_basin_volumes_Å3": {"Mg": 7.0, "Ag": 25.7, "Sb": 35.5}}, "structure": {"cell": {"a": 6.484}, "sites": [["Mg", "4a", 0, 0, 0], ["Ag", "4c", 0.25, 0.25, 0.25], ["Sb", "4b", 0.5, 0.5, 0.5]], "relaxed_in": "r²SCAN+rVV10", "starting_structure": "a measured one from the Crystallography Open Database"}, "ground_state": {"method": "r²SCAN+rVV10", "program": "our DFT code", "energy_above_hull_meV_per_atom": 20, "magnetic_order": "none"}, "notes_on_the_results": {"notes": ["The remaining notes are on the crystal's structure and ground state.", "Its volume ends 9% smaller than in the measured structure from which it began, which is beyond the usual error."]}, "run_times": {"this_property": ["Our DFT code, r²SCAN+rVV10 single point with Bader charges (3 atoms, 15×15×15 k-mesh): 12 s on 4 vCPUs (AMD EPYC)."]}}